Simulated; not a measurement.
{"formula": "La7Pt2Ag2", "space_group": "Imm2", "property": "electric field gradients and quadrupole couplings", "method": {"name": "r²SCAN", "program": "dft", "known_error": "These runs use the DFT code's usual PAW data, as the ground state did."}, "notes": ["The gradients are for atoms at rest. Vzz is the tensor's principal value of largest size. A coupling is the size of eQVzz/h, for the isotope's tabulated quadrupole moment Q (Stone, IAEA, INDC(NDS)-0833, 2021). A site's number counts its element's sites in the structure's order.", "Spin–orbit coupling is left out, which can move the gradients at and beside Pt. In our tests it moved some heavy elements' by next to nothing, and Bi's in Bi₂Se₃ by over half.", "We haven't compared a gradient at Pt with measurement, so the known error doesn't cover it.", "The remaining notes are on the crystal's structure and ground state.", "r²SCAN can give a metal moments that are too large, or that the real one lacks, and can choose the wrong order."], "caution": "Some of these results are doubtful; see the notes after them.", "structure": {"cell": {"a": 4.01, "b": 16.472, "c": 10.3}, "sites": [["La", "2a", 0, 0, 0], ["La", "4d", 0, 0.1232, 0.3922], ["La", "4d", 0, 0.3083, 0.597], ["La", "4d", 0, 0.3668, 0.249], ["Pt", "4d", 0, 0.2394, 0.8954], ["Ag", "2a", 0, 0, 0.6446], ["Ag", "2b", 0, 0.5, 0.7401]], "relaxed_in": "r²SCAN", "starting_structure": "a calculated one from the Alexandria database"}, "values": {"sites": {"La1": {"Vzz_1e21_V_per_m2": 5.81, "asymmetry": 0.6, "isotope": "139La", "quadrupole_coupling_size_MHz": 28.9, "highest_NQR_line_MHz": 5.97}, "La2": {"Vzz_1e21_V_per_m2": 4.41, "asymmetry": 0.85, "isotope": "139La", "quadrupole_coupling_size_MHz": 22.0, "highest_NQR_line_MHz": 4.34}, "La3": {"Vzz_1e21_V_per_m2": -5.36, "asymmetry": 0.25, "isotope": "139La", "quadrupole_coupling_size_MHz": 26.7, "highest_NQR_line_MHz": 5.68}, "La4": {"Vzz_1e21_V_per_m2": 11.6, "asymmetry": 0.09, "isotope": "139La", "quadrupole_coupling_size_MHz": 57.6, "highest_NQR_line_MHz": 12.3}, "Pt": {"Vzz_1e21_V_per_m2": 25.8, "asymmetry": 0.25, "Vzz_axis": "along a"}, "Ag1": {"Vzz_1e21_V_per_m2": -7.95, "asymmetry": 0.34}, "Ag2": {"Vzz_1e21_V_per_m2": -7.64, "asymmetry": 0.09}}}, "ground_state": {"method": "r²SCAN", "program": "dft", "energy_above_hull_meV_per_atom": 48, "magnetic_order": "antiferromagnetic"}, "notes_on_the_results": {"notes": ["The gradient at Pt is what is left of large parts that cancel.", "At La1, La2, La3, La4, Ag1 and Ag2, a coarser mesh of k-points may change the gradient by up to a quarter, or by 0.04 × 10²¹ V/m² where it is small.", "The gradients are those of the magnetic state, whose order, uneven filling of the orbitals or slight distortion can give a site a gradient or an asymmetry that the structure's symmetry forbids. Where it makes a site's atoms differ, the largest is given. Vzz runs from +21.8 to +25.8 at Pt, from +4.27 to +4.41 at La2, from −5.36 to −4.84 at La3 and from +9.8 to +11.6 at La4. An NQR line leaves out the hyperfine field of that order, which would split it.", "Where the asymmetry is near 1, Vzz's sign and axis say little.", "The remaining notes are on the crystal's structure and ground state.", "In its magnetic order, a distortion strains the crystal by up to 0.8% and shifts atoms by up to 0.04 Å, which is averaged out in the structure that is given."]}, "run_times": {"this_property": ["r²SCAN single point with electric field gradients (22 atoms, 400 k-points, spin-polarised): 9.2 min on 60 vCPUs (Intel Xeon).", "r²SCAN single point with electric field gradients on a coarser k-mesh as a check (22 atoms, 225 k-points, spin-polarised): 21 min on 16 vCPUs (Intel Xeon).", "Together these used 15 vCPU-hours."]}}